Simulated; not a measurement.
{"what": "Modifying a surface, as before an etch: N replaced by O, on bare cubic TaN(100)", "coverage": "1 exchange in the cell, which is 1.3 per nm², or 1/8 for each (1×1) cell of the unreconstructed face", "series": "The coverage changes, through 1, 2, 4, 6 and 8 in the cell.", "method": "Plane-wave PAW DFT in our DFT code, with a smooth cutoff centred on 570 eV, a shifted 4×4 mesh, a dipole correction, and Gaussian smearing of 0.2 eV, extrapolated to zero. Slabs and gases were relaxed in r²SCAN+rVV10. RPBE and rev-vdW-DF2 are single points on the r²SCAN+rVV10 structures and lattice, and of those only rev-vdW-DF2 has dispersion. The cell keeps the untreated lattice, so a modified layer can be strained. Energies have no zero-point, thermal or spin–orbit terms, and none is a barrier. Each slab's energy had a search for lower electronic states, spin-polarised ones included. Each gas is the lowest of a few shapes, in each functional's own lowest spin, which needn't be the measured ground state.", "starting_surface": "Ta₃₂N₃₂, over 77.0 Å². The slab was cut from the bulk crystal, with 4 atomic layers. The lowest 2 are held at the bulk's places.", "search": "Basin hopping with short anneals, on the learned potentials PET-MAD-XS and PET-MAD-S (1.6), which have no spin, tried 5,289 structures, with the added atoms on the surface, in its bonds and beneath it. The lowest structures at a neighbouring coverage (after a further search) were also tried here, first on a learned potential. The surface's own atoms could move, but none was added or lost beyond the exchange, which fixes only the net composition. A structure didn't count if a molecule had come off, if two like added atoms had bonded, if one lay among the held atoms, or if it stood over 6 Å above the starting top. DFT calculated 5 of them and relaxed 5, with PET-MAD-S choosing the optimiser's steps. DFT ranked them without spin, apart from the few that had a search for lower states. The lowest in this cell needn't be the real surface's form, nor one that it can reach.", "known_errors": "This surface's values haven't been checked against measurements. On elemental metals, r²SCAN+rVV10 overbound 14 measured adatoms by a mean 12% of their bonds (0.41 eV), and RPBE erred by 5%. Against nine measured enthalpies of reactions among main-group gases, the bare electronic energies were off by a mean 2% (0.16 eV) in r²SCAN+rVV10, 8% in RPBE, 5% in rev-vdW-DF2 and 2% in HSE06. Against four of tungsten's fluorides, which also lack spin–orbit coupling, r²SCAN+rVV10 overbound by a mean 7% (0.9 eV). Removal energies haven't been checked against measurements, and aren't etch rates. They can jump by several eV between coverages, with how well the hole heals. Of about 1,600 whose remaining atoms another calculation also reached, a fifth were over 10% lower with the rest in its lowest known form. RPBE's removal energies can be far below the others'. In one test each on Si, TiN and HfO₂, relaxing the slabs in RPBE at its own volume raised them by 1, 5 and 19% (up to 0.65 eV), which closed under a fifth of that difference. A second search, twice as hard and from another seed, ended over 0.05 eV a cell above or below the first in 3 of 78 plain overlayers, and in 33 of 76 rebuilt layers. Those 33 differed by a median 3% of the mean reaction energy (0.04 eV), and four by over 10%. On the same structures and one k-point, VASP differed from our DFT code by a mean 0.7% in both 173 reaction energies (0.01 eV) and 100 removal energies (0.03 eV). Lower structures can still have been missed. A rebuilt layer's shift of levels depends on the structure that its search ended in, which all the methods share. In 76 such layers a second search moved it by a mean 22% (0.24 eV) in r²SCAN+rVV10, and by up to 2 eV, with a change of sign. It moved 78 plain overlayers' shifts by a mean 4%, and seven of those by 0.05 to 0.5 eV. We relaxed four structures on this face again in r²SCAN+rVV10, on a slab with two more free layers. That lowered their mean reaction energies by 1 to 6% (0.06 to 0.30 eV), and moved their changes of the work function by at most 8%. The thicker slab needn't be converged either.", "doubts": ["Some of these results are doubtful; see the notes after them."], "lowest_structure_in_r²SCAN+rVV10": "Back bonds broken in the cell, besides those of the atoms that were exchanged: 1. Added atoms that lie beneath a neighbour: 0.", "reaction_energies_eV (negative is downhill)": [{"reaction": "N(surface) + H₂O(g) + 1/2 H₂(g) → O(surface) + NH₃(g)", "mean_from_the_starting_surface": {"r²SCAN+rVV10": -1.33, "RPBE": -1.51, "rev-vdW-DF2": -0.86}, "methods_on_its_sign": "they agree"}, {"reaction": "N(surface) + 1/2 O₂(g) → O(surface) + 1/2 N₂(g)", "mean_from_the_starting_surface": {"r²SCAN+rVV10": -2.82, "RPBE": -3.07, "rev-vdW-DF2": -2.44}, "methods_on_its_sign": "they agree"}], "taking_off_an_atom": {"about": "The energy to take one atom of the surface into the gas, alone or with ligands from within 5 Å. PET-MAD-S ranked up to 12 unlike atoms that have enough within that reach, mostly with only their own and the nearest others, and DFT relaxed what the easiest of those left behind. That had no further search, so each value is an upper bound on its reaction's energy in this cell. A lone atom was taken from a modified site. Bonds and moves are net changes, since a like atom can drop into the hole. Only these products were tried.", "from_this_surface": [{"leaves_as": "TaO(g)", "its_unpaired_electrons_in_r²SCAN+rVV10": 1, "energy_eV": {"r²SCAN+rVV10": 7.31, "RPBE": 5.75, "rev-vdW-DF2": 6.98}, "methods_on_the_sign": "they agree", "bonds_cut": {"Ta–N": 5, "Ta–O": 1}, "net_bonds_gained_by_the_rest": {"Ta–N": 1}, "its_ligands": "It had none of its 1 ligand, and took 1 from other atoms.", "atoms_tried": 5, "largest_move_of_the_rest_Å": 0.65}, {"leaves_as": "NO(g)", "its_unpaired_electrons_in_r²SCAN+rVV10": 1, "energy_eV": {"r²SCAN+rVV10": 7.83, "RPBE": 6.48, "rev-vdW-DF2": 7.43}, "methods_on_the_sign": "they agree", "bonds_cut": {"Ta–N": 5, "Ta–O": 1}, "its_ligands": "It had none of its 1 ligand, and took 1 from other atoms.", "atoms_tried": 2, "largest_move_of_the_rest_Å": 0.66, "doubts": ["Some of these results are doubtful; see the notes after them."], "notes_on_the_results": {"doubts": ["It's magnetic in r²SCAN+rVV10 (1.4 μB over all atoms) but hardly or not at all in RPBE, so that may be r²SCAN's known excess of magnetism."]}}], "from_the_starting_surface": [{"leaves_as": "Ta(g)", "its_unpaired_electrons_in_r²SCAN+rVV10": 3, "energy_eV": {"r²SCAN+rVV10": 9.05, "RPBE": 7.91, "rev-vdW-DF2": 9.18}, "methods_on_the_sign": "they agree", "bonds_cut": {"Ta–N": 5}, "atoms_tried": 1, "largest_move_of_the_rest_Å": 0.29}]}, "the_modified_layer": {"about": "All in r²SCAN+rVV10, as means over each group. For the surface's own atoms, two numbers are the values before and after the modification. Bonds are judged by distance. A back bond joins two of the starting surface's atoms, other than H and terminal groups, and counts as broken once it's 25% longer or another atom has gone into it. ICOHP (more negative for a stronger covalent bond, and not a bond energy) and the bond order ICOBI come from our DFT code's own, still provisional projection, and compare only between bonds of the same elements. Bader's charges are left out where their basins are in doubt. Löwdin's depend on the projection, and show only trends.", "added_atoms": [{"atoms": "1 O, bonded to 1 Ta", "height_over_those_Å": 1.72, "Bader_charge_e": -0.99, "Löwdin_charge_e": -0.51, "O–Ta": {"length_Å": 1.722, "ICOHP_eV": -12.51, "ICOBI": 1.98}}], "lowest_and_highest_added_atom_over_the_starting_top_Å": [2.03, 2.03], "mean_distance_to_the_nearest_like_added_atom_Å": {"O": 8.77}, "the_surface's_atoms": [{"atoms": "1 Ta, bonded to 1 O of the added atoms", "rise_Å": 0.65, "Bader_charge_e": [1.9, 2.52], "change_of_Löwdin_charge_e": 0.38, "back_bonds_an_atom": {"before": 5.0, "kept": 4.0, "broken": 1.0}, "kept_back_bonds": {"to": "N", "length_Å": [2.22, 2.208], "ICOHP_eV": [-3.91, -3.97], "ICOBI": [0.539, 0.535]}}], "broken_back_bonds_in_the_cell": 1, "the_cell's_net_and_summed_absolute_moments_μB": {"after": [0.73, 1.1], "note": "1.0 of that last sum lies on the held atoms at the slab's back, and not in the modified layer."}}, "levels_eV": {"work_function_before_and_after": {"r²SCAN+rVV10": [3.12, 3.94], "RPBE": [2.94, 3.76], "rev-vdW-DF2": [3.52, 4.27]}, "its_change": {"r²SCAN+rVV10": 0.82, "RPBE": 0.81, "rev-vdW-DF2": 0.76}}, "other_structures": {"others_that_r²SCAN+rVV10_relaxed_to_within_0.01_to_0.2_eV_a_cell": 3, "some_with_other_sites_or_bonds (which needn't be the next lowest)": [{"r²SCAN+rVV10_energy_above_this_one_eV_a_cell": 1.09, "added_atoms": "1 O bonded to 1 Ta. Broken bonds of the surface's own: 0."}]}, "structure": {"about": "Relaxed in r²SCAN+rVV10, in Cartesian Å, and without its 32 deepest atoms.", "cell": [[8.774, 0.0, 0.0], [0.0, 8.774, 0.0], [0.0, 0.0, 26.0]], "added": ["O 2.17 6.61 10.82"], "others": ["Ta 2.18 6.59 9.09", "N 6.61 0.05 8.94", "N 8.73 2.17 8.94", "N 2.17 4.45 8.66", "N 4.33 6.60 8.66", "N 4.35 2.18 8.64", "N 6.60 4.43 8.64", "N 0.01 6.59 8.59", "N 2.18 8.76 8.59", "Ta 6.62 2.15 8.46", "Ta 4.49 0.00 8.45", "Ta 8.77 4.28 8.45", "Ta 6.52 6.72 8.44", "Ta 2.06 2.25 8.44", "Ta 4.38 4.39 8.44", "Ta 8.73 0.04 8.43", "Ta 0.04 2.31 6.53", "Ta 6.47 8.74 6.53", "N 2.24 6.54 6.46", "Ta 2.37 4.38 6.42", "Ta 4.40 6.40 6.42", "Ta 0.09 6.76 6.42", "Ta 2.02 8.68 6.42", "N 4.26 0.01 6.41", "N 8.76 4.51 6.41", "Ta 6.40 4.38 6.40", "Ta 4.40 2.38 6.40", "N 6.62 2.16 6.39", "N 2.22 2.12 6.38", "N 6.66 6.55 6.38", "N 8.60 0.17 6.36"]}, "notes_on_the_results": {"doubts": ["It's magnetic in r²SCAN+rVV10 (1.1 μB over all atoms) but hardly or not at all in RPBE, so that may be r²SCAN's known excess of magnetism."]}, "run_times": ["r²SCAN+rVV10 relaxation of the starting surface in our DFT code, with other functionals' single points (64 atoms): 1,971 s on 16 vCPUs (AMD EPYC).", "r²SCAN+rVV10 relaxations of a gas in our DFT code, with other functionals' single points, 8 runs (1 to 4 atoms): 29 to 1,274 s each on 8 vCPUs (AMD EPYC).", "relaxations with the treatment undone, on the learned potential PET-MAD-S (1.6): 43 s on 32 vCPUs (Intel Xeon 6975P-C).", "r²SCAN+rVV10 relaxations of the surfaces that products leave behind, in our DFT code, with other functionals' single points, 3 runs (62 to 63 atoms): 1,240 to 31,054 s each on 32 vCPUs (AMD EPYC, AMD EPYC 9755, Intel Xeon).", "basin hopping on the learned potentials PET-MAD-XS and PET-MAD-S (1.6), 3 runs (64 atoms): 719 to 926 s each on 16 vCPUs (AMD EPYC).", "r²SCAN+rVV10 relaxations of a coverage's candidates in our DFT code, with other functionals' single points (64 atoms): 6,366 s on 32 vCPUs (AMD EPYC).", "relaxations with a learned potential, and not DFT (64 atoms): 3 s on one shared H100."]}